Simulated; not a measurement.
{"material": "amorphous Sb₂₈Se₅₂S₂₀", "nominal_atomic_percent": {"S": 20.0, "Sb": 28.0, "Se": 52.0}, "how_its_cells_were_made": "A learned potential (a NEP) cooled 6 melts of about 100 atoms (starting temperature 1200 K) at 0.7 K/ps, under 0.3 GPa, and another, PET-MAD, annealed them. VASP, in r²SCAN+rVV10 without spin, then relaxed each glass's atoms and volume at 0 K. The melts were cooled under a load, which was chosen to bring six trial glasses near their measured densities. So fast a quench leaves more disorder than a real glass has, and the composition may really crystallise or unmix.", "cell": "Number 3 of 6. One cell's values scatter about the glass's.", "atoms_in_the_cell": {"S": 20, "Sb": 28, "Se": 52}, "structure": {"method": "A learned potential's quench, last relaxed in r²SCAN+rVV10 by our DFT code.", "cubic_cell_side_angstrom": 14.187, "positions_angstrom": {"S": [[9.88, 3.31, 13.93], [13.19, 6.48, 2.43], [2.13, 0.82, 12.2], [5.92, 0.2, 11.73], [10.33, 5.51, 4.75], [0.26, 9.47, 7.59], [9.05, 14.0, 1.47], [6.13, 4.06, 11.41], [2.57, 8.17, 2.57], [7.1, 1.02, 4.12], [2.02, 3.29, 5.73], [12.95, 9.15, 4.24], [10.85, 4.08, 10.61], [2.99, 10.73, 5.29], [6.63, 7.82, 7.29], [7.48, 7.62, 0.3], [11.97, 10.41, 9.94], [4.63, 13.45, 3.79], [5.47, 10.26, 2.49], [4.23, 3.02, 3.52]], "Sb": [[10.1, 12.06, 8.42], [4.07, 2.59, 11.49], [12.38, 8.27, 8.35], [5.5, 5.15, 3.68], [10.53, 8.57, 3.64], [0.52, 0.1, 1.15], [11.07, 12.98, 2.56], [5.47, 8.92, 4.68], [3.09, 11.75, 2.88], [6.72, 14.15, 9.23], [8.57, 6.76, 6.06], [11.41, 4.54, 6.74], [14.18, 11.32, 9.23], [9.1, 9.26, 13.75], [13.51, 8.89, 12.13], [0.77, 4.89, 3.93], [1.28, 4.66, 7.72], [5.72, 10.98, 11.62], [4.4, 12.28, 6.5], [5.25, 7.43, 13.37], [9.44, 5.21, 12.38], [9.24, 13.28, 13.32], [12.78, 5.05, 0.44], [5.27, 5.75, 7.56], [0.32, 8.48, 1.5], [0.11, 1.63, 5.95], [5.9, 2.0, 2.06], [6.83, 12.18, 3.39]], "Se": [[11.6, 14.17, 8.85], [2.98, 13.13, 12.75], [4.23, 3.64, 14.01], [3.73, 8.68, 7.91], [3.93, 13.52, 0.67], [8.38, 12.33, 10.37], [11.18, 6.82, 13.4], [0.96, 7.33, 13.48], [12.3, 0.85, 1.49], [6.79, 10.93, 5.81], [9.91, 9.07, 6.08], [12.08, 0.03, 5.37], [13.54, 6.2, 6.6], [13.6, 11.25, 3.99], [2.67, 0.4, 8.97], [1.87, 3.92, 14.13], [1.29, 10.35, 11.23], [3.4, 6.23, 5.91], [9.11, 1.78, 6.61], [4.08, 9.72, 13.25], [12.83, 12.18, 6.08], [7.51, 1.08, 12.98], [10.64, 4.16, 1.63], [1.94, 7.74, 9.18], [3.76, 6.69, 1.43], [13.47, 6.96, 10.37], [12.68, 3.35, 11.57], [7.56, 7.56, 3.69], [8.6, 13.64, 6.78], [9.77, 5.99, 8.27], [3.3, 6.45, 10.75], [2.12, 4.42, 10.97], [8.93, 8.74, 11.13], [0.99, 3.1, 1.96], [6.96, 4.46, 5.94], [13.02, 13.92, 10.71], [7.24, 4.23, 1.97], [9.17, 1.77, 4.24], [6.63, 8.61, 10.85], [13.8, 2.62, 8.28], [14.08, 11.96, 14.18], [4.45, 1.98, 8.65], [11.89, 11.29, 0.69], [1.98, 13.87, 6.88], [8.5, 1.81, 9.69], [4.01, 10.88, 8.83], [12.18, 1.18, 12.38], [7.38, 11.36, 13.77], [12.91, 3.31, 4.32], [7.08, 3.69, 9.47], [9.38, 10.6, 2.56], [1.12, 13.65, 3.58]]}}, "density": {"method": "The volume that VASP's r²SCAN+rVV10 gave after the learned potential's quench.", "known_error": "It was about 4% under the measured density in 32 chalcogenide glasses and films.", "g_per_cm3": 4.74}, "thermal_conductivity": {"method": "Calculated by the harmonic theory of Allen and Feldman, in r²SCAN+rVV10 without spin, by our plane-wave PAW DFT code. That relaxed the cell's atoms again at its volume, to 0.003 eV/Å, and found its force constants by perturbation theory, at 300 eV and Γ. They were interpolated to 4×4×4 wavevectors. The long-ranged forces of the Born charges are left out in this cell, where the filled and empty levels at that k-point, which may be a defect's, lie within 0.5 eV, and the levels there are smeared by 0.05 eV. A mode's diffusivity sums its couplings to the others by the heat flux, and we gave that sum's delta function a Gaussian's standard deviation of 0.38 meV, which is four spacings of the lower half of the modes. The modes have Bose–Einstein statistics, and the structure is frozen at every temperature. Anharmonicity, the long free paths of sound waves, any electrons' heat and a film's interfaces are left out.", "known_error": "It usually reads low, and it failed its check on changes. For about 35 chalcogenide glasses and films at room temperature, it gave a median of about 0.75 of the measured value, and 0.6 to 1.15 for eight in ten. Most bulk selenides read about 0.7, as did Ge₂Sb₂Te₅, the best-measured film, while one laboratory's films and two Te-rich glasses mostly read high. It followed the changes among bulk Ge–Ga–Se glasses, but among like tellurides it did worse than assuming none. Other temperatures are unchecked, and many such glasses soften or crystallise below 600 K.", "at_300_k_w_per_m_k": 0.167, "along_x_y_and_z_at_300_k_w_per_m_k": [0.164, 0.163, 0.173], "by_temperature_w_per_m_k": {"100 K": 0.152, "150 K": 0.16, "200 K": 0.164, "250 K": 0.166, "300 K": 0.167, "400 K": 0.168, "500 K": 0.168, "600 K": 0.168}}, "run_times": ["r²SCAN+rVV10 relaxation, perturbation theory and Allen–Feldman sums in our DFT code (100 atoms): 934 s on 16 vCPUs (AMD EPYC)."]}